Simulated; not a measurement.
{"formula": "Hf3Pd2Cu", "space_group": "P4/mmm", "property": "plasma frequency and Fermi velocity", "method": {"name": "r²SCAN", "program": "The DFT code and BoltzTraP2 26.3.1", "known_error": "In our tests on 28 metals, its plasma frequencies missed the measured ones by 13% in the median and were mostly too high, most of all in the magnets Fe and FeSn, at 1.7 and 2.6 times the measured."}, "notes": ["BoltzTraP2 interpolated the bands from 3150 irreducible k-points. The sums over the Fermi surface are at 300 K, without spin–orbit coupling. The plasma frequency is Drude's, unscreened. All electrons are taken to have one mean free path λ, which isn't calculated. Correlations that make electrons heavier are left out."], "structure": {"cell": {"a": 3.326, "c": 9.544}, "sites": [["Hf", "1a", 0, 0, 0], ["Hf", "2g", 0, 0, 0.3398], ["Pd", "2h", 0.5, 0.5, 0.1694], ["Cu", "1d", 0.5, 0.5, 0.5]], "relaxed_in": "r²SCAN", "starting_structure": "a calculated one from the Alexandria database"}, "values": {"plasma_frequency_eV": 4.53, "rms_fermi_velocity_1e5_m_per_s": 3.96, "resistivity_times_mean_free_path_1e-16_ohm_m2": 10.5, "lowest_plasma_frequency_eV": 3.77, "highest_plasma_frequency_eV": 4.86, "resistivity_times_mean_free_path_along_best_axis_1e-16_ohm_m2": 9.27, "resistivity_times_mean_free_path_along_worst_axis_1e-16_ohm_m2": 14.2}, "ground_state": {"method": "r²SCAN", "program": "dft", "energy_above_hull_meV_per_atom": 95, "magnetic_order": "none"}, "notes_on_the_results": {"notes": ["The plasma frequency is 4.86 eV in the ab plane and 3.77 along c, with a root mean square of 4.53. On their own k-mesh, these sums have 0.88 states per eV and atom at the Fermi level.", "The resistivity times λ is 9.27 × 10⁻¹⁶ Ω m² in the ab plane and 14.2 along c, with a harmonic mean of 10.5."]}, "run_times": {"this_property": ["r²SCAN single point with band energies, 6 runs (6 atoms, 392 k-points): from 11 s (bands at 192 k-points) to 34 s (bands at 320 k-points) on 4 vCPUs, summing to 2.4 min.", "r²SCAN single point with band energies, 4 runs (6 atoms, 392 k-points): from 14 s (bands at 1,575 k-points) to 36 s (bands at 462 k-points) on 16 vCPUs, summing to 83 s.", "BoltzTraP2, band interpolation and Boltzmann transport, 5 runs (6 atoms, 6 bands): from 6 s (84 irreducible k-points) to 76 s (3,150 irreducible k-points) on 4 vCPUs (AMD EPYC), summing to 1.9 min.", "Together these used 39 vCPU-minutes."]}}